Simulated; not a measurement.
{"formula": "LiV3Co4Sb4", "space_group": "I-42m", "property": "refractive index and optical absorption", "method": {"name": "r²SCAN by independent particles, moved to HSE06's gap, without excitons, local fields, phonons or spin–orbit coupling", "program": "dft", "known_error": "In our tests on 54 crystals with direct gaps over 1.2 eV, it missed the refractive index measured below the gap by 3% on average, while Abbe numbers were about a quarter too high, and absorption near the edge was often only half the measured."}, "notes": ["If p, d or f levels of Sb form a band edge, spin–orbit coupling mixes them, which can brighten a weak or forbidden transition, though not one that parity forbids.", "The onsets share the error of HSE06's gap. In our tests on eight compounds of Cr, Fe, Co or Ni without moments, HSE06's gap was always wider than the measured one, by 0.5 to 2.3 eV, about as much as it lay above plain r²SCAN's.", "Coordinates of k are in the reciprocal axes of the conventional cell."], "caution": "The crystal's structure or ground state is in some doubt; see the notes after the results.", "structure": {"cell": {"a": 5.76, "c": 11.497}, "sites": [["Li", "2a", 0, 0, 0], ["V", "2b", 0, 0, 0.5], ["V", "4d", 0, 0.5, 0.25], ["Co", "8i", 0.2326, 0.2326, 0.369], ["Sb", "4c", 0, 0.5, 0], ["Sb", "4e", 0, 0, 0.2373]], "relaxed_in": "r²SCAN", "starting_structure": "a calculated one from the Open Quantum Materials Database"}, "values": {"refractive_index_at_long_wavelengths": 4.39, "electronic_permittivity": 19.3, "refractive_index_at_589_nm": 6.66, "refractive_index_at_589_nm_by_polarisation": {"across c": 6.67, "along c": 6.64}, "birefringence_at_long_wavelengths": 0.006, "birefringence_at_589_nm": 0.024, "abbe_number": null, "onset_of_direct_absorption_at_1_per_μm_eV": 1.68, "onset_above_band_gap_eV": 0.41, "onset_of_direct_absorption_at_10_per_μm_eV": 1.88, "direct_absorption_at_589_nm_per_μm": 40, "efficiency_of_an_ideal_solar_cell_0.5_μm_thick_by_direct_absorption_percent": 20.3}, "ground_state": {"method": "r²SCAN", "program": "dft", "energy_above_hull_meV_per_atom": 0, "magnetic_order": "none"}, "notes_on_the_results": {"notes": ["Every transition is moved up by 0.66 eV, which makes the least direct gap 1.68 eV, as in HSE06. The band gap in HSE06 is 1.27 eV, and without phonons nothing is absorbed between the two.", "The transition across r²SCAN's least direct gap, at a point near k = (0.36, 0.3, 1), is weak: its Kane energy 2|p|²/m is 0.16 eV, as a mean over polarisations (0.01 across c and 0.46 along c). The first transition at that point whose mean Kane energy is 1 eV or more lies 2.28 eV higher.", "The polarisations' onsets lie close together: their spread, from where one reaches 1 per μm to where all do, is 0.07 eV.", "Up to 9 eV, the mean ε₂, smoothed by 0.1 eV, has peaks of 35 at 2.5 eV and 9.4 at 6.0 eV.", "Light of 589 nm lies above the direct gap, so the index there is the real part of a complex one, which we haven't tested and which can change fast with the wavelength. The mean index doesn't rise from 656 nm to 486, where it is 6.53 and 5.19, so it has no Abbe number.", "Sunlight (AM1.5G) offers 36.9 mA/cm² above the band gap of 1.27 eV, of which a film 500 nm thick on a mirror, with no reflection at its front, absorbs 23.0 by direct transitions. With only the radiative loss of a perfect absorber with that gap, a film's efficiency would be 20.3%. With so indirect a gap a real film also absorbs with a phonon's help, as silicon does, and could be far more efficient.", "Spin–orbit coupling, which is left out, narrows the band gap by 0.05 eV, but hardly changes the least direct one.", "The remaining notes are on the crystal's structure and ground state.", "Without spin–orbit coupling, a narrow gap in r²SCAN of a compound of Sb, Te, Hg or Tl can be too wide as well as too narrow."]}, "run_times": {"this_property": ["HSE06 single point with band energies (12 atoms, 75 k-points, bands at 5 k-points): 46 s on 16 vCPUs (Intel Xeon).", "r²SCAN single point with independent-particle optics (12 atoms, 200 k-points, 100-point k-mesh for the optics, 160 bands, k·p interpolation between the k-points): 2.2 min on 4 vCPUs (Intel Xeon).", "r²SCAN single point with independent-particle optics (12 atoms, 200 k-points, 1 k-point for the optics, 52 empty bands): 60 s on 4 vCPUs (Intel Xeon).", "Together these used 25 vCPU-minutes."]}}